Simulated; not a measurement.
{"formula": "Ag2HgGeTe2S2", "space_group": "Fmm2", "property": "relaxed structure and formation energy", "method": {"name": "r²SCAN+rVV10", "program": "dft", "known_error": "On compounds with a large volume per atom in our tests, it missed measured formation enthalpies by 0.06 eV per atom and volumes by 1.7% on average. Its competing phases and elements may have used one too. Put on one zero, their energies agreed within 0.13 meV per atom in nine of ten, but about one magnetic run in fifty ended in another state."}, "notes": ["The values with spin–orbit coupling rest on a further run, with no atom moved. All the others leave it out.", "The hull is built from a list of measured and predicted phases of these elements, in the same method. Most of those were relaxed by a learned potential and then loosely by DFT, which in a few left the potential's cell as it was.", "In our tests the cohesive energies of 22 transition metals missed by 0.4 eV per atom on average, and a compound carries its elements' errors in proportion.", "The formation energy is relative to fcc Ag, solid Hg, diamond Ge, trigonal Te and orthorhombic S₈.", "Our list of phases has no other structure of this formula, so none was compared.", "r²SCAN+rVV10 puts Cu's and Ag's filled d levels too high, so such a compound's gap is typically 0.6 to 1.1 eV too narrow, and can close."], "caution": "Some of these results are doubtful; see the notes after them.", "structure": {"cell": {"a": 8.329, "b": 8.748, "c": 11.895}, "sites": [["Ag", "8b", 0.25, 0.25, 0], ["Hg", "4a", 0, 0, 0.2274], ["Ge", "4a", 0, 0, 0.7073], ["Te", "8c", 0, 0.2281, 0.8454], ["S", "8d", 0.2225, 0, 0.6]], "relaxed_in": "r²SCAN+rVV10", "before_relaxation": {"source": "a calculated one from the Open Quantum Materials Database", "space_group": "Fmm2", "cell": {"a": 8.591, "b": 8.827, "c": 12.004}, "sites": [["Ag", "8b", 0.25, 0.25, 0], ["Hg", "4a", 0, 0, 0.2295], ["Ge", "4a", 0, 0, 0.7105], ["Te", "8c", 0, 0.2286, 0.8507], ["S", "8d", 0.2201, 0, 0.6045]]}}, "values": {"formation_energy_eV_per_atom": -0.15, "energy_above_hull_meV_per_atom": 71, "cohesive_energy_eV_per_atom": 2.94, "band_gap_eV": 0.0, "states_at_fermi_level_per_eV_per_atom": 0.01, "unenhanced_sommerfeld_coefficient_mJ_per_K2_per_mol_of_atoms": 0.02, "density_g_per_cm3": 6.2, "volume_Å3_per_atom": 27.08, "magnetic_order": "none", "formation_energy_with_spin_orbit_eV_per_atom": -0.149, "band_gap_with_spin_orbit_eV": 0.0, "states_at_fermi_level_with_spin_orbit_per_eV_per_atom": 0.0, "dimensions_of_bonding": 3, "is_polar": true, "nearest_neighbours_Å": {"Ge–S": 2.25, "Ag–S": 2.5, "Ge–Te": 2.58, "Hg–Te": 2.76}, "neighbours": {"Ag": "2 S at 2.50 Å (123° apart) and 2 Te at 2.78 Å [AgS₂Te₂ tetrahedron, angles 97 to 123°]", "Hg": "2 Te at 2.76 Å and 2 S at 2.76 Å [HgTe₂S₂, with angles of 106, 114 and 119°]", "Ge": "2 S at 2.25 Å (111° apart) and 2 Te at 2.58 Å [GeS₂Te₂ tetrahedron, angles 101 to 111°]", "Te": "1 Ge at 2.58 Å, 1 Hg at 2.76 Å and 2 Ag at 2.78 Å", "S": "1 Ge at 2.25 Å, 2 Ag at 2.50 Å and 1 Hg at 2.76 Å"}, "shortest_distances_of_other_pairs_Å": {"Ag–Ge": 3.9}, "lowest_mixture_of_other_formulas": [{"formula": "Ag2Te", "space_group": "P2_1/c", "share_of_atoms": 0.375, "formation_energy_eV_per_atom": -0.081, "structure_is_from": "the Materials Project"}, {"formula": "GeS2", "space_group": "I-42d", "share_of_atoms": 0.375, "formation_energy_eV_per_atom": -0.399, "structure_is_from": "the Materials Project"}, {"formula": "HgTe", "space_group": "F-43m", "share_of_atoms": 0.25, "formation_energy_eV_per_atom": -0.161, "structure_is_from": "the Materials Project"}], "energy_above_that_mixture_meV_per_atom": 71}, "notes_on_the_results": {"notes": ["A learned potential took the relaxation's first steps, and DFT finished it. Its relaxation looked for no distortion of lower symmetry, except any that an order of spins or orbitals brings. A separate calculation of its harmonic phonons, in the same method, gave an imaginary mode. That may mean that the crystal would distort at 0 K, but in a metal or a magnet it can also be only an error of that calculation. These values are for the structure as given.", "The states at the Fermi level are averaged over about 0.1 eV. The mesh of k-points doesn't resolve so few, so they and the Sommerfeld coefficient are only rough.", "Through its 2 Te and 2 S, Ag shares corners with 4 Ag (Ag–Te/S–Ag 97 to 122°), 4 Hg and 4 Ge. Through its 2 Te and 2 S, Hg shares corners with 8 Ag and 4 Ge. Through its 2 Te and 2 S, Ge shares corners with 8 Ag and 4 Hg.", "No lower state came from starting with parallel spins.", "It has no gap, as the valence and conduction bands overlap, by at least 0.07 eV.", "With spin–orbit coupling any gap is at most 0.05 eV."]}, "run_times": {"relaxation_and_ground_state": ["The learned potential PET-MAD, first guess at the structure, which DFT may not use (8 atoms): 13 s on 4 vCPUs (AMD EPYC).", "r²SCAN+rVV10 single point, 4 runs (8 atoms): from 10 s (144 k-points, light settings) to 21 s (144 k-points, spin-polarised, light settings) on 4 vCPUs, summing to 67 s.", "r²SCAN+rVV10 single point (8 atoms, 432 k-points): 12 s on 16 vCPUs (AMD EPYC).", "r²SCAN+rVV10 relaxation (8 atoms, 180 k-points, 8 steps): 16 s on 16 vCPUs (AMD EPYC).", "r²SCAN+rVV10 single point with band energies, 2 runs (8 atoms, 200 k-points): 16 s (bands at 193 k-points) and 37 s (bands at 601 k-points) on 16 vCPUs (AMD EPYC).", "r²SCAN+rVV10 single point with band energies (8 atoms, 200 k-points, bands at 8 k-points): 28 s on 4 vCPUs (Intel Xeon).", "r²SCAN+rVV10 single point with density of states (8 atoms, 5×5×5 k-mesh, 10×10×10 k-mesh for the density of states): 14 s on 16 vCPUs (AMD EPYC).", "r²SCAN+rVV10+SOC single point with density of states (8 atoms, 5×5×5 k-mesh, 10×10×10 k-mesh for the density of states): 1.8 min on 16 vCPUs (AMD EPYC).", "r²SCAN+rVV10+SOC single point with band energies (8 atoms, 5×5×5 k-mesh, bands at 8 k-points): 14 s on 16 vCPUs (AMD EPYC).", "Together these used 65 vCPU-minutes."]}}